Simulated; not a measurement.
{"formula": "PbAlO(BO3)", "space_group": "Pnma", "property": "relaxed structure and ground state", "method": {"name": "vdW-DF3-opt2", "program": "VASP 6.6.1", "in_general": "The crystal is relaxed with density functional theory in VASP, a plane-wave PAW code, using vdW-DF3-opt2, a nonlocal van der Waals functional, with spin. DFT starts from a learned potential's guess (PET-MAD or PET-OMat) where that lies near the starting structure, and from the starting structure too where the guess goes far. A few collinear magnetic orders are tried wherever a moment survives, and the relaxation keeps the starting symmetry unless such an order lowers it. All this is at 0 K, for perfectly ordered crystals, without zero-point energy, spin–orbit coupling or a Hubbard U. VASP gives the energies, forces and stresses, and our own optimiser moves the atoms and the cell, with the stress corrected for the finite cutoff.", "caveats": ["Spin–orbit coupling, which is left out, may narrow this gap. In our tests on 186 insulators with lead, pooled over methods from PBE and r²SCAN to hybrids and G₀W₀, it took 0.3 eV off the gap in the median, and up to 1.4."]}, "values": {"volume_Å3_per_atom": 11.54, "density_g_per_cm3": 6.35, "formation_energy_eV_per_atom": -2.495, "band_gap_eV": 2.77, "least_direct_gap_eV": 2.91, "magnetic_order": "none"}, "structure": {"cell": {"a": 6.833, "b": 5.769, "c": 8.2}, "sites": [["Pb", "4c", 0.0482, 0.25, 0.3603], ["Al", "4a", 0, 0, 0], ["B", "4c", 0.2714, 0.25, 0.757], ["O", "4c", 0.1699, 0.25, 0.9033], ["O", "4c", 0.396, 0.25, 0.3923], ["O", "8d", 0.1756, 0.5428, 0.1836]], "relaxed_in": "vdW-DF3-opt2", "starting_structure": "a measured one from the Crystallography Open Database", "before_relaxation": {"space_group": "Pnma", "cell": {"a": 6.921, "b": 5.713, "c": 8.021}, "sites": [["Pb", "4c", 0.0623, 0.25, 0.3619], ["Al", "4a", 0, 0, 0], ["B", "4c", 0.2701, 0.25, 0.7585], ["O", "4c", 0.1669, 0.25, 0.9039], ["O", "4c", 0.4002, 0.25, 0.3885], ["O", "8d", 0.1722, 0.5436, 0.1844]]}}, "measured": ["Measured at an unlisted temperature: a = 6.921 Å, b = 5.713 Å and c = 8.021 Å (Park et al., Solid State Sciences 5, 565, 2003; COD 1533961). The relaxed volume is 1.9% larger. In the measured cell, the relaxed fractional coordinates put every atom within 0.10 Å of its measured place."], "notes_on_the_results": {"notes": ["Relaxed PbAlO(BO₃): space group Pnma, 28 atoms in the primitive cell, 11.54 Å³ per atom, 6.35 g/cm³", "Neighbours: Pb has 4 O (1 at 2.32 and 3 at 2.39 Å) [PbO₄, all to one side, with angles of 68, 73, 90 and 123°]. Al has 6 O (2 at 1.83, 2 at 1.94 and 2 at 2.01 Å) [AlO₆ octahedron, angles 81 to 99°]. B has 3 O at 1.39 Å. O1 has 1 B at 1.39 Å and 2 Al at 2.01 Å. O2 has 2 Al at 1.83 Å (104° apart) and 2 Pb at 2.32 and 2.39 Å. O3 has 1 B at 1.39 Å, 1 Al at 1.94 Å (B–O–Al 127°) and 1 Pb at 2.39 Å. The shortest Al–Al distance is 2.88 Å, Pb–Al 3.30 Å and Pb–Pb 3.74 Å.", "Formation energy: −2.495 eV per atom, from fcc Pb (space group Fm-3m), fcc Al (space group Fm-3m), α-rhombohedral B (space group R-3m) and O₂ molecules.", "Magnetism: no moments survive from a start with parallel spins.", "Band gap (vdW-DF3-opt2): 2.77 eV, indirect, from Γ to a point near k = (0, 0.25, 0.25). The least direct gap is 2.91 eV, at a point near k = (0, 0.08, 0). Spin–orbit coupling, which is left out, may narrow this gap. In our tests on 186 insulators with lead, pooled over methods from PBE and r²SCAN to hybrids and G₀W₀, it took 0.3 eV off the gap in the median, and up to 1.4. Here k is in the reciprocal axes of the conventional cell."]}, "run_times": {"this_calculation": ["VASP, vdW-DF3-opt2 single point, 2 runs (28 atoms): 79 s (16 k-points, spin-polarised, light settings) and 2.4 min (72 k-points) on 32 vCPUs.", "The learned potential PET-OMat, finite-difference Hessian to precondition DFT's relaxation (28 atoms): 12 s on 4 vCPUs (AMD EPYC).", "VASP, vdW-DF3-opt2 relaxation (28 atoms, 16 k-points, 4 steps): 3.1 min on 32 vCPUs (AMD EPYC).", "VASP, vdW-DF3-opt2 single point with band energies (28 atoms, 36 k-points, bands at 77 k-points): 4.4 min on 32 vCPUs (Intel Xeon).", "Together these used 6.0 vCPU-hours."]}}